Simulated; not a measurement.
{"formula": "Dy11Ni4In9", "space_group": "Cmmm", "property": "plasma frequency and Fermi velocity", "method": {"name": "r²SCAN", "program": "Our DFT code and BoltzTraP2 26.3.1", "known_error": "In our tests on 28 metals, its plasma frequencies missed the measured ones by 13% in the median and were mostly too high, most of all in the magnets Fe and FeSn, at 1.7 and 2.6 times the measured."}, "notes": ["BoltzTraP2 interpolated the bands from 3162 irreducible k-points. The sums over the Fermi surface are at 300 K, without spin–orbit coupling. The plasma frequency is Drude's, unscreened. All electrons are taken to have one mean free path λ, which isn't calculated. Correlations that make electrons heavier are left out.", "The remaining notes are on the crystal's structure and ground state.", "Dy is calculated as trivalent, with its 4f electrons held in the core, so their moment and levels are left out. Its PAW file is pslibrary's, regenerated with an added f projector that was set by agreement with VASP."], "values": {"plasma_frequency_eV": 2.59, "rms_fermi_velocity_1e5_m_per_s": 3.49, "resistivity_times_mean_free_path_1e-16_ohm_m2": 28.3, "lowest_plasma_frequency_eV": 1.7, "highest_plasma_frequency_eV": 3.68, "resistivity_times_mean_free_path_along_best_axis_1e-16_ohm_m2": 15.0, "resistivity_times_mean_free_path_along_worst_axis_1e-16_ohm_m2": 57.5}, "structure": {"cell": {"a": 14.349, "b": 21.542, "c": 3.62}, "sites": [["Dy", "2a", 0, 0, 0], ["Dy", "4g", 0.3124, 0, 0], ["Dy", "4i", 0, 0.1609, 0], ["Dy", "4i", 0, 0.3745, 0], ["Dy", "8p", 0.2486, 0.1684, 0], ["Ni", "8q", 0.1518, 0.399, 0.5], ["In", "2c", 0.5, 0, 0.5], ["In", "8q", 0.1044, 0.2635, 0.5], ["In", "8q", 0.1487, 0.0708, 0.5]], "relaxed_in": "r²SCAN", "starting_structure": "a calculated one from the Materials Project"}, "ground_state": {"method": "r²SCAN", "program": "our DFT code", "energy_above_hull_meV_per_atom": 0, "magnetic_order_without_4f_moments": "none"}, "notes_on_the_results": {"notes": ["The plasma frequency is 3.68 eV along c, 1.93 along a and 1.70 along b, with a root mean square of 2.59. On their own k-mesh, these sums have 0.49 states per eV and atom at the Fermi level.", "The resistivity times λ is 15.0 × 10⁻¹⁶ Ω m² along c, 45.4 along a and 57.5 along b, with a harmonic mean of 28.3."]}, "run_times": {"this_property": ["Our DFT code, r²SCAN single point with band energies, 15 runs (24 atoms, 99 k-points): from 27 s (bands at 36 k-points) to 2.4 min (bands at 790 k-points) on 16 vCPUs (AMD EPYC), summing to 23 min.", "BoltzTraP2, band interpolation and Boltzmann transport, 6 runs (24 atoms, 14 bands): from 3 s (36 irreducible k-points) to 64 s (3,162 irreducible k-points) on 4 vCPUs (AMD EPYC), summing to 87 s.", "Together these used 6.2 vCPU-hours."]}}